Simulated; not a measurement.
{"material": "HfSn on diamond(111)", "family": "contacts to diamond", "design": {"semiconductor": "diamond", "face": "(111)", "contact": "HfSn", "termination": null}, "name": "HfSn on diamond(111)", "semiconductor": "diamond", "semiconductor_face": "(111)", "contact": "HfSn", "contact_structure": "relaxed from COD 2310242", "contact_space_group": "P2_13", "spin": "none, so any magnetic order is left out", "terminating_element": null, "segregated_element": null, "method": "Periodic cells of alternating semiconductor and contact, each with two interfaces and its own orientation of the contact, which takes the strain. The learned potential PET-MAD chose each cell's endings and arrangement. Our DFT code then relaxed all but the semiconductor's middle in r²SCAN (PAW, 480 eV). A barrier joins r²SCAN's Fermi level to the bulk's HSE06 band edges through the electrostatic potential in that middle, with spin–orbit coupling in the valence edge. It and the interface energy are means of the cell's two interfaces. The interface energy is against the bulk semiconductor and the strained contact, whose strain energy is the learned potential's, at the chemical potentials given, which are in the middle of any range that is left free, and against the pure element for any added atoms. That with no reservoir has each cell at the potentials that favour it least, of those that the two crystals allow. A relaxation has settled once its forces are under 0.12 eV/Å and the next step promises under 0.03 eV, or once they are under 0.35 eV/Å and two steps have gained under 0.03 eV.", "check_against_measurements": {"summary": "This method failed its comparison with measurements on such contacts. Against published hole barriers of 38 contacts on bare or terminated diamond, it was 0.62 eV off (root mean square), and 0.31 eV too high on average. The difference between two contacts or terminations was 0.66 eV off, which ties with the 0.67 eV of predicting none. Compounds and interface energies are unchecked. That comparison came before terminated faces were made to keep their order, and a rerun of most of those cases was no better. The calculated gap is 5.30 eV, against a measured 5.47 (as quoted by Baumann and Nemanich, Journal of Applied Physics 83, 2072, 1998). So these values are this method's, and aren't known to be a real contact's.", "properties": {}}, "notes": ["every interface is clean and at 0 K; the search lets the outer 3 to 4 Å of each crystal mix, which for a reactive metal can take up most or all of the contact, as that may be only 11 Å thick", "the search is short and can miss the lowest arrangement, and the barriers have no image lowering or band bending", "the k-mesh is shifted to leave out the zone's centre, so states at a band's very edge aren't sampled; a negative barrier means that the Fermi level lies in the band, and its size is rough", "VASP supplied the band edges' small steps from the k-mesh to the true extrema, and the spin–orbit shift"], "electron_barrier_eV": 3.83, "hole_barrier_eV": 1.47, "hse06_band_gap_eV": 5.3, "interface_energy_J_per_m2": 2.73, "interface_energy_with_no_reservoir_J_per_m2": 2.9, "values_are": "means over the cells", "cells_without_a_result": 0, "barrier_standard_error_eV": 0.1, "barrier_standard_error_is": "from the 0.14 eV by which such a contact's cells usually scatter", "chemical_potentials_against_the_elements_eV": {"C": 0.0, "Hf": -0.36, "Sn": -0.36}, "cells": [{"contact_face": "(111)", "contact_strains_percent": [-5.3, -5.3], "area_angstrom2": 49.4, "formula": "C162Hf19Sn16", "electron_barrier_eV": 3.74, "hole_barrier_eV": 1.55, "interface_energy_J_per_m2": 2.74, "rough_electron_barriers_at_the_semiconductors_upper_and_lower_faces_from_the_field_in_its_middle_eV": [3.81, 3.68], "k_mesh": [4, 4, 1], "largest_force_eV_per_angstrom": 0.175, "relaxation_settled": true, "thickest_mixed_layer_angstrom": 0.0, "contact_atoms": 35, "contact_atoms_over_3.6_angstrom_from_the_semiconductors": 24, "structure_from_the_learned_potential": {"lattice_angstrom": [[7.553, 0.0, 0.0], [-3.777, 6.541, 0.0], [1.392, 2.096, 34.304]], "species": ["Sn", "Hf", "Sn", "Sn", "Sn", "Hf", "Hf", "Hf", "C", "C", "C", "C", "C", "C", "C", "C", "C", "C", "C", "C", "C", "C", "C", "C", "C", "C", "C", "C", "C", "C", "C", "C", "C", "C", "C", "C", "C", "C", "C", "C", "C", "C", "C", "C", "C", "C", "C", "C", "C", "C", "C", "C", "C", "C", "C", "C", "C", "C", "C", "C", "C", "C", "C", "C", "C", "C", "C", "C", "C", "C", "C", "C", "C", "C", "C", "C", "C", "C", "C", "C", "C", "C", "C", "C", "C", "C", "C", "C", "C", "C", "C", "C", "C", "C", "C", "C", "C", "C", "C", "C", "C", "C", "C", "C", "C", "C", "C", "C", "C", "C", "C", "C", "C", "C", "C", "C", "C", "C", "C", "C", "C", "C", "C", "C", "C", "C", "C", "C", "C", "C", "C", "C", "C", "C", "C", "C", "C", "C", "C", "C", "C", "C", "C", "C", "C", "C", "C", "C", "C", "C", "C", "C", "C", "C", "C", "C", "C", "C", "C", "C", "C", "C", "C", "C", "C", "C", "C", "C", "C", "C", "Hf", "Hf", "Hf", "Hf", "Sn", "Sn", "Sn", "Sn", "Hf", "Hf", "Hf", "Sn", "Hf", "Sn", "Sn", "Sn", "Hf", "Hf", "Hf", "Sn", "Hf", "Sn", "Sn", "Sn", "Hf", "Hf", "Hf"], "cartesian_positions_angstrom": [[4.978, 0.1, -12.622], [-2.509, 4.369, -12.389], [2.361, 3.75, -11.416], [1.925, 0.528, -11.368], [-0.562, 2.537, -11.171], [0.044, 5.235, -10.262], [4.328, 1.861, -10.254], [3.115, 6.234, -10.24], [2.558, 2.884, -8.514], [0.007, 2.944, -8.496], [1.224, 0.713, -8.497], [3.771, 0.68, -8.461], [1.305, 5.106, -8.457], [-1.256, 5.082, -8.447], [5.035, 2.916, -8.439], [6.265, 0.76, -8.442], [3.786, 5.092, -8.447], [1.296, 3.631, -8.062], [2.505, 1.435, -8.054], [-0.006, 1.479, -8.047], [3.779, 3.637, -8.011], [-2.514, 5.816, -8.013], [-1.257, 3.635, -8.011], [0.007, 5.804, -7.949], [2.527, 5.823, -7.948], [5.029, 1.455, -7.954], [1.266, 3.63, -6.434], [2.5, 1.44, -6.431], [-2.512, 5.816, -6.422], [3.767, 3.633, -6.418], [-0.01, 1.461, -6.431], [-1.256, 3.629, -6.423], [0.003, 5.806, -6.402], [2.526, 5.821, -6.398], [5.02, 1.456, -6.402], [1.249, 2.178, -5.932], [5.034, 4.358, -5.925], [0.009, 0.004, -5.915], [0.002, 4.352, -5.913], [6.289, 2.183, -5.908], [2.517, 4.358, -5.909], [3.758, 2.178, -5.919], [-1.262, 6.535, -5.904], [1.259, 6.541, -5.9], [0.001, -0.002, -4.369], [1.262, 2.179, -4.378], [0.003, 4.355, -4.365], [-2.52, 4.361, -4.376], [2.514, 4.358, -4.363], [-1.261, 2.18, -4.362], [3.768, 2.177, -4.372], [2.513, 0.003, -4.358], [1.262, 6.542, -4.365], [5.029, 2.909, -3.858], [3.776, 5.083, -3.856], [6.298, 0.725, -3.853], [0.003, 2.902, -3.855], [-1.263, 5.084, -3.858], [1.251, 0.729, -3.854], [2.515, 2.905, -3.854], [1.258, 5.088, -3.853], [3.778, 0.725, -3.852], [5.036, 2.907, -2.313], [3.777, 5.088, -2.313], [6.294, 0.727, -2.313], [0.0, 2.907, -2.313], [-1.259, 5.088, -2.313], [1.259, 0.727, -2.313], [2.518, 2.907, -2.313], [1.259, 5.088, -2.313], [3.777, 0.727, -2.313], [-1.259, 3.634, -1.799], [-2.518, 5.814, -1.799], [0.0, 1.454, -1.799], [1.259, 3.634, -1.799], [0.0, 5.814, -1.799], [2.518, 1.454, -1.799], [3.777, 3.634, -1.799], [2.518, 5.814, -1.799], [5.036, 1.454, -1.799], [-1.259, 3.634, -0.257], [-2.518, 5.814, -0.257], [0.0, 1.454, -0.257], [1.259, 3.634, -0.257], [0.0, 5.814, -0.257], [2.518, 1.454, -0.257], [3.777, 3.634, -0.257], [2.518, 5.814, -0.257], [5.036, 1.454, -0.257], [0.0, 4.361, 0.257], [-1.259, 6.541, 0.257], [1.259, 2.18, 0.257], [2.518, 4.361, 0.257], [1.259, 6.541, 0.257], [3.777, 2.18, 0.257], [5.036, 4.361, 0.257], [0.0, 0.0, 0.257], [-1.259, 2.18, 0.257], [0.0, 4.361, 1.799], [-1.259, 6.541, 1.799], [1.259, 2.18, 1.799], [2.518, 4.361, 1.799], [1.259, 6.541, 1.799], [3.777, 2.18, 1.799], [5.036, 4.361, 1.799], [0.0, 0.0, 1.799], [-1.259, 2.18, 1.799], [1.259, 5.088, 2.313], [3.777, 0.727, 2.313], [2.518, 2.907, 2.313], [3.777, 5.088, 2.313], [6.294, 0.727, 2.313], [5.036, 2.907, 2.313], [-1.259, 5.088, 2.313], [1.259, 0.727, 2.313], [0.0, 2.907, 2.313], [1.257, 5.092, 3.855], [3.775, 0.723, 3.855], [2.522, 2.909, 3.857], [3.78, 5.088, 3.855], [6.292, 0.734, 3.852], [5.038, 2.908, 3.851], [-1.259, 5.094, 3.852], [1.266, 0.726, 3.857], [-0.004, 2.911, 3.853], [-2.516, 5.817, 4.365], [0.004, 1.455, 4.359], [2.522, 5.823, 4.359], [1.256, 3.634, 4.361], [-1.264, 3.641, 4.364], [-0.002, 5.814, 4.373], [5.032, 1.454, 4.366], [3.784, 3.631, 4.37], [2.521, 1.456, 4.367], [1.255, 3.646, 5.903], [2.531, 5.825, 5.901], [0.004, 1.46, 5.905], [5.037, 1.451, 5.911], [-2.519, 5.825, 5.912], [3.779, 3.632, 5.91], [-1.26, 3.637, 5.909], [-0.008, 5.816, 5.922], [2.516, 1.455, 5.914], [2.518, 4.369, 6.385], [1.261, 6.531, 6.413], [3.778, 2.166, 6.423], [0.014, 0.018, 6.427], [1.263, 2.194, 6.412], [5.033, 4.374, 6.414], [-1.257, 2.182, 6.414], [2.515, 0.005, 6.432], [-0.013, 4.366, 6.425], [2.518, 4.36, 7.918], [1.258, 6.528, 7.984], [1.277, 2.187, 7.982], [5.022, 4.372, 7.984], [6.293, 2.182, 7.988], [3.797, 2.164, 8.009], [0.008, 0.03, 8.01], [-0.029, 4.351, 8.008], [2.52, 0.003, 8.024], [5.052, 2.9, 8.439], [6.296, 0.746, 8.438], [-0.015, 2.894, 8.44], [2.567, 2.934, 8.457], [1.256, 5.032, 8.452], [3.73, 5.117, 8.456], [3.797, 0.698, 8.536], [-1.299, 5.087, 8.538], [1.278, 0.76, 8.539], [2.097, 6.119, 10.221], [4.257, 3.841, 10.225], [1.202, 3.095, 10.23], [2.525, -0.003, 10.464], [6.29, 2.174, 11.402], [0.552, 4.874, 12.481], [3.967, 5.812, 12.479], [3.066, 2.372, 12.478], [0.522, 2.01, 13.704], [-1.996, 3.794, 13.709], [5.267, 0.718, 13.718], [-1.262, 6.531, 14.786], [2.524, 4.347, 14.937], [-0.071, 3.618, 16.07], [4.466, 2.478, 16.078], [6.98, 0.424, 16.063], [0.571, 6.356, 17.136], [1.779, 1.65, 17.159], [-2.311, 5.056, 17.175], [2.516, 4.35, 18.247], [6.327, 2.155, 18.559], [3.705, 1.441, 19.492], [0.728, 0.282, 19.539], [-0.519, 4.787, 19.483], [4.385, 4.158, 20.586], [1.794, 6.037, 20.641], [1.488, 2.874, 20.672]]}, "structure_relaxed_in_r2scan": {"lattice_angstrom": [[7.553, 0.0, 0.0], [-3.777, 6.541, 0.0], [1.351, 2.135, 34.389]], "species": ["Sn", "Hf", "Sn", "Sn", "Sn", "Hf", "Hf", "Hf", "C", "C", "C", "C", "C", "C", "C", "C", "C", "C", "C", "C", "C", "C", "C", "C", "C", "C", "C", "C", "C", "C", "C", "C", "C", "C", "C", "C", "C", "C", "C", "C", "C", "C", "C", "C", "C", "C", "C", "C", "C", "C", "C", "C", "C", "C", "C", "C", "C", "C", "C", "C", "C", "C", "C", "C", "C", "C", "C", "C", "C", "C", "C", "C", "C", "C", "C", "C", "C", "C", "C", "C", "C", "C", "C", "C", "C", "C", "C", "C", "C", "C", "C", "C", "C", "C", "C", "C", "C", "C", "C", "C", "C", "C", "C", "C", "C", "C", "C", "C", "C", "C", "C", "C", "C", "C", "C", "C", "C", "C", "C", "C", "C", "C", "C", "C", "C", "C", "C", "C", "C", "C", "C", "C", "C", "C", "C", "C", "C", "C", "C", "C", "C", "C", "C", "C", "C", "C", "C", "C", "C", "C", "C", "C", "C", "C", "C", "C", "C", "C", "C", "C", "C", "C", "C", "C", "C", "C", "C", "C", "C", "C", "Hf", "Hf", "Hf", "Hf", "Sn", "Sn", "Sn", "Sn", "Hf", "Hf", "Hf", "Sn", "Hf", "Sn", "Sn", "Sn", "Hf", "Hf", "Hf", "Sn", "Hf", "Sn", "Sn", "Sn", "Hf", "Hf", "Hf"], "cartesian_positions_angstrom": [[5.004, 0.08, -12.618], [-2.473, 4.35, -12.34], [2.34, 3.66, -11.375], [1.821, 0.559, -11.259], [-0.527, 2.554, -11.05], [0.012, 5.25, -10.262], [4.33, 1.873, -10.232], [3.07, 6.19, -10.243], [2.554, 2.882, -8.502], [0.001, 2.933, -8.498], [1.225, 0.709, -8.484], [3.764, 0.681, -8.442], [1.306, 5.103, -8.451], [-1.273, 5.081, -8.458], [5.044, 2.925, -8.444], [6.261, 0.758, -8.424], [3.788, 5.079, -8.458], [1.29, 3.625, -8.065], [2.496, 1.432, -8.044], [-0.008, 1.476, -8.034], [3.779, 3.635, -8.006], [-2.52, 5.812, -8.007], [-1.255, 3.637, -8.004], [0.002, 5.803, -7.952], [2.527, 5.82, -7.945], [5.025, 1.456, -7.948], [1.268, 3.629, -6.435], [2.507, 1.444, -6.426], [-2.513, 5.813, -6.422], [3.771, 3.635, -6.419], [-0.004, 1.466, -6.426], [-1.257, 3.632, -6.422], [0.008, 5.806, -6.4], [2.526, 5.825, -6.397], [5.022, 1.459, -6.396], [1.257, 2.18, -5.929], [5.034, 4.36, -5.918], [0.008, 0.008, -5.915], [0.004, 4.355, -5.918], [6.291, 2.187, -5.912], [2.519, 4.362, -5.917], [3.764, 2.181, -5.915], [-1.261, 6.535, -5.917], [1.26, 6.544, -5.9], [-0.001, 0.004, -4.367], [1.258, 2.181, -4.37], [0.004, 4.361, -4.368], [-2.52, 4.359, -4.368], [2.517, 4.362, -4.366], [-1.259, 2.182, -4.365], [3.774, 2.179, -4.366], [2.52, -0.001, -4.367], [1.26, 6.544, -4.359], [5.035, 2.908, -3.856], [3.777, 5.089, -3.857], [6.295, 0.731, -3.852], [0.0, 2.911, -3.857], [-1.261, 5.086, -3.858], [1.258, 0.726, -3.858], [2.518, 2.907, -3.858], [1.26, 5.089, -3.854], [3.775, 0.727, -3.853], [5.036, 2.907, -2.313], [3.777, 5.088, -2.313], [6.294, 0.727, -2.313], [0.0, 2.907, -2.313], [-1.259, 5.088, -2.313], [1.259, 0.727, -2.313], [2.518, 2.907, -2.313], [1.259, 5.088, -2.313], [3.777, 0.727, -2.313], [-1.259, 3.634, -1.799], [-2.518, 5.814, -1.799], [0.0, 1.454, -1.799], [1.259, 3.634, -1.799], [0.0, 5.814, -1.799], [2.518, 1.454, -1.799], [3.777, 3.634, -1.799], [2.518, 5.814, -1.799], [5.036, 1.454, -1.799], [-1.259, 3.634, -0.257], [-2.518, 5.814, -0.257], [0.0, 1.454, -0.257], [1.259, 3.634, -0.257], [0.0, 5.814, -0.257], [2.518, 1.454, -0.257], [3.777, 3.634, -0.257], [2.518, 5.814, -0.257], [5.036, 1.454, -0.257], [0.0, 4.361, 0.257], [-1.259, 6.541, 0.257], [1.259, 2.18, 0.257], [2.518, 4.361, 0.257], [1.259, 6.541, 0.257], [3.777, 2.18, 0.257], [5.036, 4.361, 0.257], [0.0, 0.0, 0.257], [-1.259, 2.18, 0.257], [0.0, 4.361, 1.799], [-1.259, 6.541, 1.799], [1.259, 2.18, 1.799], [2.518, 4.361, 1.799], [1.259, 6.541, 1.799], [3.777, 2.18, 1.799], [5.036, 4.361, 1.799], [0.0, 0.0, 1.799], [-1.259, 2.18, 1.799], [1.259, 5.088, 2.313], [3.777, 0.727, 2.313], [2.518, 2.907, 2.313], [3.777, 5.088, 2.313], [6.294, 0.727, 2.313], [5.036, 2.907, 2.313], [-1.259, 5.088, 2.313], [1.259, 0.727, 2.313], [0.0, 2.907, 2.313], [1.258, 5.089, 3.856], [3.779, 0.728, 3.858], [2.519, 2.907, 3.855], [3.779, 5.088, 3.856], [6.296, 0.73, 3.854], [5.036, 2.907, 3.855], [-1.257, 5.088, 3.856], [1.261, 0.729, 3.856], [0.001, 2.911, 3.855], [-2.514, 5.817, 4.366], [0.003, 1.458, 4.367], [2.52, 5.819, 4.363], [1.258, 3.635, 4.367], [-1.261, 3.635, 4.369], [-0.002, 5.816, 4.37], [5.038, 1.453, 4.37], [3.779, 3.631, 4.367], [2.519, 1.453, 4.37], [1.258, 3.643, 5.91], [2.525, 5.82, 5.907], [0.005, 1.462, 5.918], [5.04, 1.446, 5.92], [-2.518, 5.815, 5.918], [3.779, 3.627, 5.91], [-1.261, 3.633, 5.92], [-0.006, 5.814, 5.922], [2.519, 1.456, 5.921], [2.523, 4.365, 6.392], [1.262, 6.528, 6.419], [3.781, 2.166, 6.424], [0.012, 0.012, 6.421], [1.266, 2.194, 6.42], [5.026, 4.362, 6.419], [-1.259, 2.18, 6.424], [2.514, 0.003, 6.426], [-0.012, 4.366, 6.426], [2.516, 4.36, 7.924], [1.255, 6.53, 7.988], [1.271, 2.183, 7.987], [5.027, 4.371, 7.986], [6.295, 2.182, 8.009], [3.795, 2.158, 8.007], [0.012, 0.028, 8.004], [-0.031, 4.356, 8.01], [2.517, -0.0, 8.014], [5.05, 2.887, 8.448], [6.308, 0.754, 8.445], [-0.026, 2.904, 8.451], [2.567, 2.927, 8.456], [1.25, 5.034, 8.452], [3.732, 5.122, 8.454], [3.794, 0.698, 8.515], [-1.295, 5.086, 8.518], [1.273, 0.758, 8.517], [2.086, 6.122, 10.21], [4.282, 3.862, 10.23], [1.213, 3.093, 10.228], [2.501, 0.001, 10.463], [6.297, 2.175, 11.444], [0.577, 4.843, 12.57], [3.924, 5.816, 12.52], [3.104, 2.43, 12.523], [0.557, 1.987, 13.729], [-2.005, 3.818, 13.738], [5.295, 0.724, 13.76], [-1.199, 6.52, 14.772], [2.531, 4.324, 14.998], [-0.081, 3.595, 16.116], [4.494, 2.491, 16.136], [6.988, 0.41, 16.111], [0.562, 6.336, 17.212], [1.819, 1.66, 17.163], [-2.294, 5.101, 17.222], [2.564, 4.35, 18.274], [6.326, 2.147, 18.586], [3.679, 1.42, 19.595], [0.755, 0.326, 19.646], [-0.572, 4.802, 19.591], [4.331, 4.131, 20.701], [1.822, 6.045, 20.7], [1.45, 2.94, 20.756]]}}, {"contact_face": "(111)", "contact_strains_percent": [-5.3, -5.3], "area_angstrom2": 49.4, "formula": "C181Hf19Sn16", "electron_barrier_eV": 3.92, "hole_barrier_eV": 1.38, "interface_energy_J_per_m2": 2.72, "rough_electron_barriers_at_the_semiconductors_upper_and_lower_faces_from_the_field_in_its_middle_eV": [4.02, 3.81], "k_mesh": [4, 4, 1], "largest_force_eV_per_angstrom": 0.258, "relaxation_settled": true, "thickest_mixed_layer_angstrom": 0.0, "contact_atoms": 35, "contact_atoms_over_3.6_angstrom_from_the_semiconductors": 23, "structure_from_the_learned_potential": {"lattice_angstrom": [[7.553, 0.0, 0.0], [-3.777, 6.541, 0.0], [2.343, -1.134, 36.613]], "species": ["Sn", "Hf", "Sn", "Sn", "Sn", "Hf", "Hf", "Hf", "C", "C", "C", "C", "C", "C", "C", "C", "C", "C", "C", "C", "C", "C", "C", "C", "C", "C", "C", "C", "C", "C", "C", "C", "C", "C", "C", "C", "C", "C", "C", "C", "C", "C", "C", "C", "C", "C", "C", "C", "C", "C", "C", "C", "C", "C", "C", "C", "C", "C", "C", "C", "C", "C", "C", "C", "C", "C", "C", "C", "C", "C", "C", "C", "C", "C", "C", "C", "C", "C", "C", "C", "C", "C", "C", "C", "C", "C", "C", "C", "C", "C", "C", "C", "C", "C", "C", "C", "C", "C", "C", "C", "C", "C", "C", "C", "C", "C", "C", "C", "C", "C", "C", "C", "C", "C", "C", "C", "C", "C", "C", "C", "C", "C", "C", "C", "C", "C", "C", "C", "C", "C", "C", "C", "C", "C", "C", "C", "C", "C", "C", "C", "C", "C", "C", "C", "C", "C", "C", "C", "C", "C", "C", "C", "C", "C", "C", "C", "C", "C", "C", "C", "C", "C", "C", "C", "C", "C", "C", "C", "C", "C", "C", "C", "C", "C", "C", "C", "C", "C", "C", "C", "C", "C", "C", "C", "C", "C", "C", "C", "C", "Hf", "Hf", "Hf", "Hf", "Sn", "Sn", "Sn", "Sn", "Hf", "Hf", "Hf", "Sn", "Hf", "Sn", "Sn", "Sn", "Hf", "Hf", "Hf", "Sn", "Hf", "Sn", "Sn", "Sn", "Hf", "Hf", "Hf"], "cartesian_positions_angstrom": [[2.515, 1.469, -12.622], [-1.234, 3.637, -12.409], [-3.149, 5.63, -11.416], [1.408, 4.363, -11.359], [5.574, 1.012, -11.369], [0.628, 1.789, -10.263], [-0.569, 6.2, -10.255], [3.763, 2.997, -10.269], [3.775, 5.056, -8.514], [1.23, 5.113, -8.491], [6.326, 0.746, -8.504], [-1.251, 5.091, -8.459], [-0.006, 2.908, -8.459], [5.038, 2.917, -8.458], [1.302, 0.699, -8.46], [2.47, 2.888, -8.46], [3.781, 0.788, -8.448], [2.522, 5.817, -8.104], [-1.257, 3.64, -8.02], [5.06, 1.473, -8.009], [-2.518, 5.79, -8.016], [1.235, 3.65, -8.008], [0.008, 1.447, -7.99], [0.004, 5.828, -7.983], [3.77, 3.639, -7.991], [2.515, 1.458, -7.925], [2.518, 5.813, -6.444], [-1.261, 3.638, -6.429], [5.044, 1.456, -6.422], [1.252, 3.648, -6.42], [-2.529, 5.806, -6.426], [0.002, 1.455, -6.409], [-0.002, 5.822, -6.408], [3.773, 3.631, -6.416], [2.517, 1.451, -6.388], [2.514, 4.363, -5.922], [-3.782, 6.537, -5.924], [5.044, 0.003, -5.924], [-0.005, 4.361, -5.905], [5.035, 4.361, -5.914], [-1.262, 2.187, -5.907], [3.777, 2.18, -5.905], [1.26, 2.187, -5.904], [-1.266, 6.536, -5.899], [3.774, 6.531, -4.373], [2.52, 4.363, -4.37], [1.264, 6.537, -4.374], [0.001, 4.36, -4.361], [5.032, 4.356, -4.373], [3.781, 2.177, -4.368], [1.258, 2.18, -4.364], [-1.26, 2.177, -4.363], [-1.26, 6.532, -4.359], [5.034, 2.907, -3.854], [3.78, 5.082, -3.851], [6.296, 0.722, -3.856], [-0.001, 2.903, -3.853], [-1.263, 5.079, -3.852], [1.256, 0.722, -3.854], [2.521, 2.905, -3.855], [1.261, 5.087, -3.853], [3.779, 0.724, -3.854], [5.036, 2.907, -2.313], [3.777, 5.088, -2.313], [6.294, 0.727, -2.313], [0.0, 2.907, -2.313], [-1.259, 5.088, -2.313], [1.259, 0.727, -2.313], [2.518, 2.907, -2.313], [1.259, 5.088, -2.313], [3.777, 0.727, -2.313], [-1.259, 3.634, -1.799], [-2.518, 5.814, -1.799], [0.0, 1.454, -1.799], [1.259, 3.634, -1.799], [0.0, 5.814, -1.799], [2.518, 1.454, -1.799], [3.777, 3.634, -1.799], [2.518, 5.814, -1.799], [5.036, 1.454, -1.799], [-1.259, 3.634, -0.257], [-2.518, 5.814, -0.257], [0.0, 1.454, -0.257], [1.259, 3.634, -0.257], [0.0, 5.814, -0.257], [2.518, 1.454, -0.257], [3.777, 3.634, -0.257], [2.518, 5.814, -0.257], [5.036, 1.454, -0.257], [0.0, 4.361, 0.257], [-1.259, 6.541, 0.257], [1.259, 2.18, 0.257], [2.518, 4.361, 0.257], [1.259, 6.541, 0.257], [3.777, 2.18, 0.257], [5.036, 4.361, 0.257], [0.0, 0.0, 0.257], [-1.259, 2.18, 0.257], [0.0, 4.361, 1.799], [-1.259, 6.541, 1.799], [1.259, 2.18, 1.799], [2.518, 4.361, 1.799], [1.259, 6.541, 1.799], [3.777, 2.18, 1.799], [5.036, 4.361, 1.799], [0.0, 0.0, 1.799], [-1.259, 2.18, 1.799], [1.259, 5.088, 2.313], [3.777, 0.727, 2.313], [2.518, 2.907, 2.313], [3.777, 5.088, 2.313], [6.294, 0.727, 2.313], [5.036, 2.907, 2.313], [-1.259, 5.088, 2.313], [1.259, 0.727, 2.313], [0.0, 2.907, 2.313], [1.254, 5.085, 3.853], [3.772, 0.728, 3.856], [2.513, 2.906, 3.855], [3.779, 5.086, 3.856], [6.292, 0.732, 3.856], [5.037, 2.912, 3.853], [-1.261, 5.087, 3.846], [1.26, 0.731, 3.853], [-0.002, 2.908, 3.85], [2.516, 1.456, 4.365], [3.772, 3.63, 4.364], [1.255, 3.632, 4.36], [-0.003, 5.814, 4.358], [2.514, 5.814, 4.356], [-2.515, 5.818, 4.362], [0.001, 1.456, 4.366], [-1.257, 3.636, 4.363], [5.03, 1.457, 4.364], [3.774, 3.637, 5.903], [2.52, 1.457, 5.903], [-0.006, 1.463, 5.905], [1.252, 3.642, 5.896], [2.513, 5.824, 5.897], [-2.515, 5.82, 5.899], [-0.003, 5.813, 5.896], [-1.262, 3.638, 5.901], [5.03, 1.463, 5.905], [3.774, 2.186, 6.421], [0.001, 0.005, 6.409], [2.512, 4.369, 6.409], [5.035, 4.368, 6.41], [2.519, 0.001, 6.415], [1.257, 2.186, 6.408], [1.252, 6.546, 6.406], [-1.263, 2.185, 6.419], [-0.006, 4.362, 6.416], [3.77, 2.182, 7.96], [5.029, 4.364, 7.953], [-3.781, 6.548, 7.956], [2.516, 4.371, 7.955], [2.514, 0.004, 7.958], [1.25, 2.192, 7.953], [5.028, 0.0, 7.957], [-0.0, 4.359, 7.958], [6.29, 2.182, 7.969], [5.031, 2.914, 8.459], [3.778, 5.097, 8.459], [2.513, 2.915, 8.46], [-1.259, 5.085, 8.457], [1.258, 0.737, 8.459], [3.769, 0.729, 8.464], [1.251, 5.086, 8.466], [-0.011, 2.916, 8.473], [6.288, 0.724, 8.48], [2.515, 2.929, 10.001], [5.03, 2.913, 10.018], [1.256, 0.743, 10.018], [3.778, 0.735, 10.023], [3.785, 5.103, 10.035], [-1.261, 5.081, 10.038], [-0.02, 2.911, 10.059], [1.252, 5.092, 10.058], [6.291, 0.712, 10.082], [-2.517, 5.836, 10.499], [3.775, 3.65, 10.506], [0.004, 5.824, 10.505], [5.025, 1.456, 10.502], [2.523, 5.795, 10.544], [0.001, 1.45, 10.528], [1.243, 3.622, 10.533], [2.521, 1.49, 10.561], [-1.281, 3.624, 10.573], [2.527, 1.714, 12.13], [2.472, 4.38, 12.326], [-1.244, 6.055, 12.321], [4.87, 2.672, 12.374], [0.456, 2.156, 12.593], [5.253, 0.19, 13.65], [-3.279, 6.362, 14.673], [-0.784, 4.183, 14.558], [3.58, 3.286, 14.935], [1.736, 5.107, 16.053], [5.944, 1.79, 15.987], [3.119, 0.415, 15.932], [1.139, 2.326, 17.062], [4.885, 4.708, 17.311], [2.903, 6.546, 18.35], [-0.085, 5.434, 18.385], [4.191, 2.043, 18.324], [1.845, 0.806, 19.491], [2.141, 3.947, 19.439], [-0.719, 2.681, 19.404], [4.841, 4.647, 20.553], [4.865, 0.329, 20.852], [2.94, 2.232, 21.798], [-0.076, 1.057, 21.786], [0.393, 4.236, 21.775], [5.63, 3.0, 22.934], [-1.629, 6.184, 22.899], [3.005, 4.87, 22.926]]}, "structure_relaxed_in_r2scan": {"lattice_angstrom": [[7.553, 0.0, 0.0], [-3.777, 6.541, 0.0], [2.445, -0.815, 36.779]], "species": ["Sn", "Hf", "Sn", "Sn", "Sn", "Hf", "Hf", "Hf", "C", "C", "C", "C", "C", "C", "C", "C", "C", "C", "C", "C", "C", "C", "C", "C", "C", "C", "C", "C", "C", "C", "C", "C", "C", "C", "C", "C", "C", "C", "C", "C", "C", "C", "C", "C", "C", "C", "C", "C", "C", "C", "C", "C", "C", "C", "C", "C", "C", "C", "C", "C", "C", "C", "C", "C", "C", "C", "C", "C", "C", "C", "C", "C", "C", "C", "C", "C", "C", "C", "C", "C", "C", "C", "C", "C", "C", "C", "C", "C", "C", "C", "C", "C", "C", "C", "C", "C", "C", "C", "C", "C", "C", "C", "C", "C", "C", "C", "C", "C", "C", "C", "C", "C", "C", "C", "C", "C", "C", "C", "C", "C", "C", "C", "C", "C", "C", "C", "C", "C", "C", "C", "C", "C", "C", "C", "C", "C", "C", "C", "C", "C", "C", "C", "C", "C", "C", "C", "C", "C", "C", "C", "C", "C", "C", "C", "C", "C", "C", "C", "C", "C", "C", "C", "C", "C", "C", "C", "C", "C", "C", "C", "C", "C", "C", "C", "C", "C", "C", "C", "C", "C", "C", "C", "C", "C", "C", "C", "C", "C", "C", "Hf", "Hf", "Hf", "Hf", "Sn", "Sn", "Sn", "Sn", "Hf", "Hf", "Hf", "Sn", "Hf", "Sn", "Sn", "Sn", "Hf", "Hf", "Hf", "Sn", "Hf", "Sn", "Sn", "Sn", "Hf", "Hf", "Hf"], "cartesian_positions_angstrom": [[2.428, 1.261, -12.612], [-1.325, 3.707, -12.402], [-3.343, 5.422, -11.105], [1.37, 4.244, -11.326], [5.542, 0.89, -11.594], [0.447, 1.689, -10.238], [-0.59, 6.106, -10.258], [3.729, 2.722, -10.243], [3.776, 5.064, -8.469], [1.237, 5.097, -8.487], [6.331, 0.74, -8.483], [-1.268, 5.069, -8.453], [-0.01, 2.913, -8.459], [5.052, 2.908, -8.474], [1.301, 0.691, -8.434], [2.461, 2.884, -8.443], [3.783, 0.775, -8.457], [2.518, 5.815, -8.099], [-1.261, 3.63, -8.025], [5.065, 1.461, -8.018], [-2.521, 5.786, -7.997], [1.236, 3.644, -8.014], [0.005, 1.443, -7.96], [0.006, 5.819, -7.984], [3.767, 3.63, -7.995], [2.516, 1.448, -7.925], [2.519, 5.815, -6.44], [-1.26, 3.633, -6.429], [5.052, 1.45, -6.427], [1.254, 3.647, -6.425], [-2.526, 5.8, -6.416], [0.011, 1.451, -6.402], [-0.002, 5.825, -6.41], [3.767, 3.622, -6.414], [2.521, 1.457, -6.388], [2.513, 4.365, -5.927], [-3.776, 6.535, -5.918], [5.042, 0.001, -5.925], [-0.003, 4.365, -5.92], [5.031, 4.35, -5.918], [-1.254, 2.181, -5.916], [3.786, 2.174, -5.908], [1.26, 2.187, -5.905], [-1.265, 6.54, -5.91], [3.775, 6.54, -4.366], [2.516, 4.362, -4.371], [1.262, 6.541, -4.368], [-0.002, 4.363, -4.368], [5.034, 4.357, -4.366], [3.781, 2.179, -4.363], [1.259, 2.185, -4.364], [-1.255, 2.182, -4.366], [-1.261, 6.54, -4.367], [5.037, 2.905, -3.853], [3.774, 5.086, -3.858], [6.295, 0.727, -3.857], [0.001, 2.909, -3.854], [-1.26, 5.088, -3.855], [1.259, 0.728, -3.856], [2.519, 2.908, -3.855], [1.258, 5.088, -3.858], [3.776, 0.724, -3.856], [5.036, 2.907, -2.313], [3.777, 5.088, -2.313], [6.294, 0.727, -2.313], [0.0, 2.907, -2.313], [-1.259, 5.088, -2.313], [1.259, 0.727, -2.313], [2.518, 2.907, -2.313], [1.259, 5.088, -2.313], [3.777, 0.727, -2.313], [-1.259, 3.634, -1.799], [-2.518, 5.814, -1.799], [0.0, 1.454, -1.799], [1.259, 3.634, -1.799], [0.0, 5.814, -1.799], [2.518, 1.454, -1.799], [3.777, 3.634, -1.799], [2.518, 5.814, -1.799], [5.036, 1.454, -1.799], [-1.259, 3.634, -0.257], [-2.518, 5.814, -0.257], [0.0, 1.454, -0.257], [1.259, 3.634, -0.257], [0.0, 5.814, -0.257], [2.518, 1.454, -0.257], [3.777, 3.634, -0.257], [2.518, 5.814, -0.257], [5.036, 1.454, -0.257], [0.0, 4.361, 0.257], [-1.259, 6.541, 0.257], [1.259, 2.18, 0.257], [2.518, 4.361, 0.257], [1.259, 6.541, 0.257], [3.777, 2.18, 0.257], [5.036, 4.361, 0.257], [0.0, 0.0, 0.257], [-1.259, 2.18, 0.257], [0.0, 4.361, 1.799], [-1.259, 6.541, 1.799], [1.259, 2.18, 1.799], [2.518, 4.361, 1.799], [1.259, 6.541, 1.799], [3.777, 2.18, 1.799], [5.036, 4.361, 1.799], [0.0, 0.0, 1.799], [-1.259, 2.18, 1.799], [1.259, 5.088, 2.313], [3.777, 0.727, 2.313], [2.518, 2.907, 2.313], [3.777, 5.088, 2.313], [6.294, 0.727, 2.313], [5.036, 2.907, 2.313], [-1.259, 5.088, 2.313], [1.259, 0.727, 2.313], [0.0, 2.907, 2.313], [1.261, 5.089, 3.854], [3.776, 0.73, 3.854], [2.518, 2.907, 3.855], [3.775, 5.089, 3.855], [6.294, 0.723, 3.853], [5.036, 2.906, 3.855], [-1.26, 5.09, 3.856], [1.259, 0.726, 3.855], [0.0, 2.907, 3.854], [2.516, 1.454, 4.368], [3.777, 3.635, 4.363], [1.258, 3.636, 4.368], [0.001, 5.816, 4.365], [2.517, 5.815, 4.374], [-2.52, 5.815, 4.37], [-0.002, 1.453, 4.363], [-1.258, 3.635, 4.367], [5.037, 1.452, 4.368], [3.775, 3.632, 5.905], [2.512, 1.453, 5.909], [0.001, 1.454, 5.905], [1.26, 3.632, 5.911], [2.515, 5.813, 5.916], [-2.515, 5.815, 5.912], [-0.001, 5.812, 5.909], [-1.26, 3.634, 5.912], [5.035, 1.452, 5.911], [3.774, 2.179, 6.417], [-0.001, 0.002, 6.418], [2.519, 4.36, 6.421], [5.033, 4.36, 6.418], [2.519, 0.0, 6.425], [1.255, 2.181, 6.425], [1.256, 6.54, 6.427], [-1.26, 2.178, 6.42], [-0.0, 4.36, 6.421], [3.774, 2.18, 7.962], [5.036, 4.364, 7.968], [-3.777, 6.543, 7.965], [2.517, 4.365, 7.963], [2.514, -0.0, 7.97], [1.25, 2.186, 7.966], [5.04, -0.001, 7.978], [-0.001, 4.357, 7.974], [6.291, 2.177, 7.972], [5.028, 2.91, 8.463], [3.779, 5.091, 8.466], [2.514, 2.912, 8.455], [-1.258, 5.087, 8.476], [1.256, 0.734, 8.471], [3.774, 0.724, 8.468], [1.259, 5.082, 8.473], [-0.012, 2.906, 8.48], [6.298, 0.723, 8.49], [2.511, 2.913, 9.997], [5.032, 2.905, 10.033], [1.254, 0.733, 10.022], [3.79, 0.724, 10.027], [3.788, 5.098, 10.043], [-1.263, 5.073, 10.06], [-0.02, 2.896, 10.054], [1.255, 5.085, 10.058], [6.294, 0.723, 10.084], [-2.528, 5.83, 10.528], [3.757, 3.648, 10.51], [0.021, 5.81, 10.518], [5.033, 1.44, 10.506], [2.527, 5.812, 10.53], [-0.004, 1.441, 10.54], [1.238, 3.606, 10.516], [2.529, 1.477, 10.53], [-1.275, 3.616, 10.564], [2.583, 1.623, 12.101], [2.336, 4.465, 12.281], [-1.232, 5.999, 12.35], [4.792, 2.637, 12.355], [0.509, 2.082, 12.605], [5.391, 0.23, 13.776], [-3.187, 6.507, 14.834], [-0.656, 4.233, 14.578], [3.677, 3.405, 14.962], [1.783, 5.092, 16.186], [6.006, 1.899, 16.065], [3.262, 0.498, 15.998], [1.218, 2.286, 17.14], [4.971, 4.845, 17.348], [2.965, 6.622, 18.458], [0.001, 5.53, 18.524], [4.272, 2.135, 18.364], [1.898, 0.844, 19.626], [2.249, 3.979, 19.507], [-0.593, 2.768, 19.476], [4.907, 4.638, 20.623], [4.971, 0.529, 20.939], [2.971, 2.305, 22.013], [0.032, 1.244, 22.007], [0.492, 4.375, 21.814], [5.691, 3.129, 23.126], [-1.499, 6.18, 23.024], [3.121, 5.021, 22.991]]}}], "notes_on_the_results": {"notes": ["the search could add or remove atoms at the chemical potentials given, as if from a reservoir, and the interface energy includes what that gained; had the two crystals been their only source, with pure elements left over, the same cells would give 2.90 J/m², or less if those elements reacted in turn"]}, "run_times": ["structure search with the learned potential PET-MAD, 2 runs (197 to 216 atoms): 1,133 to 1,145 s each on 16 vCPUs (AMD EPYC).", "r²SCAN relaxation in our DFT code, 2 runs (197 to 216 atoms): 434 to 497 s each on 16 vCPUs (AMD EPYC).", "r²SCAN single point in our DFT code (197 atoms): 417 s on 16 vCPUs (AMD EPYC).", "r²SCAN single point in our DFT code (216 atoms): 235 s on 16 vCPUs (Intel Xeon)."]}